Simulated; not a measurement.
{"formula": "CuScS2", "space_group": "P3m1", "property": "self-trapping of a carrier as a small polaron", "of": {"carrier": "electron"}, "method": {"name": "r²SCAN supercell at one k-point, searched from several distortions in PBEsol, with the carrier's self-interaction avoided by taking its energy from an orbital of the distorted, neutral cell and its forces from a run with a twentieth of it", "program": "VASP 6.6.1, with our DFT code for the permittivities", "known_error": "In 34 cases in oxides and halides, of which only three were free holes, it agreed with measurement on whether a carrier traps itself."}, "notes": ["A starting distortion around a single atom was calculated for Sc, and for no other element.", "The remaining notes are on the crystal's structure and ground state.", "r²SCAN puts Cu's and Ag's filled d levels too high, so such a compound's gap is typically 0.6 to 1.1 eV too narrow, and can close."], "values": {"trapping_energy_eV": 0.0}, "structure": {"cell": {"a": 3.735, "c": 5.997}, "sites": [["Cu", "1a", 0, 0, 0], ["Sc", "1b", "1/3", "2/3", 0.3989], ["S", "1a", 0, 0, 0.6232], ["S", "1c", "2/3", "1/3", 0.1401]], "relaxed_in": "r²SCAN", "starting_structure": "a measured one from the Crystallography Open Database"}, "ground_state": {"method": "r²SCAN", "program": "our DFT code", "energy_above_hull_meV_per_atom": 0, "magnetic_order": "none"}, "notes_on_the_results": {"notes": ["The supercell has 48 atoms, and its images lie 9.6 Å apart. In that cell, at one mean-value k-point, away from Γ, VASP relaxed two starting distortions with PBEsol, in which none bound the electron, and then the likeliest of them with r²SCAN. In r²SCAN, at that k-point, the undistorted cell's lowest empty orbital is 83% on Sc, 10% on Cu and 7% on S, counting only what lies within spheres about the atoms, which would miss much of it if it is s-like.", "No self-trapped electron was found. From the likeliest starting structure it spread too far to count as localised in both functionals, even when the forces that it exerts on the atoms were artificially increased. So the trapping energy is given as 0. A large polaron, wider than the cell, isn't ruled out."]}, "run_times": {"this_property": ["Our DFT code, r²SCAN single point (4 atoms, 144 k-points): 5 s on 4 vCPUs (AMD EPYC).", "Our DFT code, r²SCAN DFPT Γ-point phonons, permittivity and Born charges with their ground state (4 atoms, 243 k-points, further k-points of its own for the field's response): 38 s on 4 vCPUs (AMD EPYC)."]}}